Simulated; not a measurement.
{"formula": "Hf5NiSn3", "space_group": "P6_3/mcm", "property": "surface energy and work function", "of": {"face": "(0 0 0 1)", "termination": "half a plane of Hf2Ni, with Hf3Sn3 at 1.45 Å beneath it as cut"}, "method": {"name": "r²SCAN on a slab", "program": "dft", "known_error": "In our r²SCAN tests, work functions were 0.2 eV too low on average and up to 0.7 (37 faces of 16 crystals), and five elements' mean surface energies within 21% of measurement; compounds' are untested."}, "notes": ["The slab has no spin, so any moment that Ni would take up at the face is left out.", "The surface stress is rough: in our test on one face of a metal, it went from 0.8 to 1.9 N/m with the mesh and the thickness.", "The cut leaves half of one plane on each side, and a face that ends in a whole plane can have very different values.", "The cut breaks 22.2 Hf–Hf (2.89 to 3.60 Å), 19.0 Hf–Sn (3.00 to 3.13 Å), 4.7 Hf–Ni (2.59 Å), 4.7 Sn–Sn (3.42 Å) and 1.6 Ni–Ni (2.89 Å) bonds per nm², for the two new faces together.", "The slab is bare and stoichiometric. A learned potential (PET-OMat) chose its cut and starting positions, from which r²SCAN relaxed it. A reconstruction may have been missed, and no other thickness was tried.", "The values leave out spin–orbit coupling."], "values": {"surface_energy_J_per_m2": 1.57, "work_function_eV": 3.5, "tensile_surface_stress_averaged_over_directions_N_per_m": 1.6, "outer_atoms_move_out_from_slab_middle_A": {"Hf": -0.19, "Ni": -0.04}}, "structure": {"cell": {"a": 8.541, "c": 5.779}, "sites": [["Hf", "4d", "1/3", "2/3", 0], ["Hf", "6g", 0.252, 0, 0.25], ["Ni", "2b", 0, 0, 0], ["Sn", "6g", 0.6068, 0, 0.25]], "relaxed_in": "r²SCAN", "starting_structure": "a calculated one from the Materials Project", "slab": {"atoms": 72, "thickness_A": 11.6, "surface_cell": {"a": 8.54, "b": 14.79, "gamma": 90.0}}}, "ground_state": {"method": "r²SCAN", "program": "dft", "energy_above_hull_meV_per_atom": 42, "magnetic_order": "none"}, "notes_on_the_results": {"notes": ["Another cut of this face gives 1.64 J/m², as the mean of its two sides."]}, "run_times": {"this_property": ["The learned potential PET-OMat, first guess at the structure, which DFT may not use (18 atoms): 8 s on 4 vCPUs (Intel Xeon).", "The learned potential PET-OMat, screening and relaxations of candidate slabs, 3 runs (at most 112 atoms): from 52 s (1 face) to 6.8 min (12 faces) on 16 vCPUs (AMD EPYC), summing to 10 min.", "r²SCAN relaxation in a fixed cell (36 atoms, 35 k-points, cell with vacuum, 7 steps): 3.3 min on 4 vCPUs (Intel Xeon 6975P-C).", "r²SCAN relaxation in a fixed cell, 3 runs (cell with vacuum): from 93 s (36 atoms, 25 k-points, 6 steps) to 18 min (54 atoms, 20 k-points, 12 steps) on 16 vCPUs (Intel Xeon), summing to 27 min.", "r²SCAN relaxation in a fixed cell (108 atoms, 12 k-points, cell with vacuum, 10 steps): 30 s on one H100 GPU.", "r²SCAN single point, 3 runs: from 2.3 min (36 atoms, 70 k-points, cell with vacuum) to 4.7 min (36 atoms, 336 k-points) on 4 vCPUs, summing to 11 min.", "r²SCAN single point, 6 runs: from 34 s (18 atoms, 588 k-points) to 11 min (54 atoms, 42 k-points, cell with vacuum) on 16 vCPUs, summing to 21 min.", "r²SCAN single point (108 atoms, 24 k-points, cell with vacuum): 17 s on one H100 GPU.", "Together these used 17 vCPU-hours and 47 s of an H100.", "These runs were for 5 cuts of its faces together."]}}